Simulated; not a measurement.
{"film": "Mo", "face": "Mo(321)", "precursor": "MoO2Br2", "co_reactants": ["Si2H6"], "about": "A calculated cycle of thermal atomic layer deposition (ALD), in growth on one face of the film itself, so it says nothing of nucleation on another material. Its values are calculated, and use a measurement only where they say so. The precursor and the process may never have been tried, and volatility wasn't calculated. * marks an adsorbed species, (g) a gas and (s) a solid. Formulas show which atoms are joined, and no multiple bonds.", "caveat": "In rev-vdW-DF2's tests of this slab with Cl, CO and an adatom, a finer k-mesh than the energies' moved an energy of adsorption by up to 0.02 eV (0.9%), a wider cell (where the site was the same) by 0.010 eV (0.5%), and more held layers by 0.007 eV (0.4%), where the percentages are of those energies' mean size.", "series": ["Thermal ALD on Mo(321) with Si2H6, in which the metal's precursor changes", "Thermal ALD on Mo(321) from MoO2Br2, in which the co-reactant changes", "Thermal ALD from MoO2Br2 and Si2H6, in which the film or its face changes"], "conditions": "MoO2Br2 at 10 Pa for 2 s, then Si2H6 at 100 Pa for 10 s, each followed by 5 s in vacuum.", "method": {"slab": "The slab was cut from the crystal at rev-vdW-DF2's lattice (a = 3.149 Å), and is 8.2 Å thick, with its lowest 45% of atoms held. It has narrow (110) terraces, between close-packed steps.", "dft": "Plane-wave PAW DFT in our DFT code. Each adsorbed fragment and each step was calculated alone on a slab about 11 to 14 Å wide. Learned potentials proposed poses and paths, and rev-vdW-DF2 gave the structures and the adsorbates' harmonic vibrations. r²SCAN+rVV10, optB88-vdW and RPBE are single points on those. optB88-vdW is close kin to rev-vdW-DF2, so their agreement shows little. RPBE has no dispersion, and can leave a molecule unbound on those structures, which acts as a false barrier to its landing, so its kinetics means little for bulky precursors.", "network": "The steps were listed by rule: the loss of each ligand, the scissions of small fragments, chosen transfers of H and of ligands, and the ways to volatile products. A step outside that list may be faster. A metal complex or silane that any of our cycles doses is taken only in the pose in which it lands, even where a step makes it on the face. Some have a form that is lower by 0.2 to about 2 eV, so such a step can be far too slow.", "rates": "Harmonic transition-state theory, on the adsorbates' own modes less a saddle's lowest, with those under 50 cm⁻¹ raised to that, and ideal gases with their full entropy. There's no tunnelling, and equivalent paths count once. Diffusion and a molecule's landing in its adsorbed state are assumed to have no barrier. An atom joins or leaves a solid, with no barrier, as a bare adatom. On a flat face a lone one usually lies well above the solid, so the last ligand may leave more easily at a real step or island. A metal atom can also do so with one of the face's O, as at a kink, and in a further run with one halogen. Either can give etching, which may or may not be real. Where DFT's layers of a compound film's own elements, or of Al or Zn, gather into islands, atoms also pass straight between those and the solids, which can speed etching as well as growth, though a step's values are a lone adatom's. Other atoms first have to leave theirs.", "simulation": "Our own mean-field rate equations, with 15 sites a nm² and nothing fitted to measurements, ran from the clean face for up to 100 cycles. Residues can go on building up for thousands, so even a growth that isn't marked as still changing may later fall, or stop. By-products never return, one with a metal, Si or B but no C or H leaves no faster than its vapour pressure in that functional allows (where it isn't also a reactant, and the calculated solids and 100 Pa of O2 can make it up; RPBE's is often many powers of ten above the others', and can give false etching), and the face keeps its structure. In a cycle, residues stay on top and block the face, and a solid that their chemical potentials favour is only noted. The precursor was also run by itself, on the steps that all its cycles on this face share, and once more with its metal's carbides, nitrides, oxides and phosphides free to grow and one atomic layer of the film within reach. Any carbon of its own can also become graphite, with no barrier, in a third such run, and in no other. In those three its own O, and its N except on a nitride, are crowded as its other fragments are. No other solid has a surface of its own, so the model can miss the growth of an oxide that ends a real window. The cycles ended sooner only where they repeated exactly, or were very slow to integrate. Any others are marked as still changing if their deposit varied by over 5% plus 0.005 atoms a nm² in the last 30, unless they swing. A swing's mean can depend on the time steps. Si or B that nothing takes up stays adsorbed, so its dose limits itself by assumption. Bare foreign adatoms that are under 1e-20 a site name no solid, unless the face also holds islands of them, or bare carbon chains.", "crowding": "A fragment's binding weakens as in DFT's layers of it, or of one with the same two or more atoms other than H, and steeply beyond the densest, which a small cell can make too sharp for a large ligand. Any other, and NH3, is raised by the layer's spreading pressure times its van der Waals footprint, and if it's volatile by at most its binding. Any attraction in DFT's layers is left out, unless single atoms gather into islands. A gas with a calculated vapour pressure counts as volatile above 1e-4 Pa, a sharp switch that can itself start or stop the growth. Only this cycle's own layers lend their curves, so another cycle on this face may crowd the same fragment differently. A molecule that may lie on top of the layer takes almost no room, so one that evaporates slowly can pile up past a layer. A metal complex's saddle is raised as its reactants are, and any other by the mean of its two sides. There are no hydrogen bonds between unlike species, so NH3 and H2O are hindered too much. In 5678 of our rev-vdW-DF2 calculations of a fragment or a saddle in a layer of another, made after this rule was chosen, the mean rise was 0.52 eV, and 0.80 eV by this rule, whose mean error was 0.50 eV (77% of the rises' mean size). 40% of those layers were of O, CO, Cl or F, and 75% on pure metals. A full layer can jam, since a step's products need their whole size in it, which can give a false lack of growth. Growth can be very sensitive to those sizes: making one residue 7% smaller cut one cycle's a hundredfold, and giving fragments that differ only in H their own sizes, in place of one, moved some onsets by over 200 K, in several functionals alike. The model also assumes that H crowds only H, that bare metal atoms crowd only each other, that a co-reactant's own O, N, halogen, Si, B, Al or Zn species crowd only each other (but for O beside a halide or oxide precursor), and that all the rest crowd each other. In DFT's layers those groups do crowd each other. The assumption stands in for a real layer's defects and for reactions on top of it, so the groups' amounts can add up to more than a real face holds. One further run has a single group."}, "checks_against_measurements": ["This model missed our pass mark against published processes (70% of each outcome right, and temperatures within 50 K, better than guessing their median and 75% in order). So did an earlier version, whose cases guided its changes. It ran at its own doses, on flat faces, and is fitted to no case, but wasn't built blind to any. Growth counted, self-limited or not, at any temperature that the paper tried, unless one foreign solid stayed favoured. The figures are rev-vdW-DF2's. Its new cases are too few for a pass. Of 6 processes that grew the metal, it grew it in 3, but all of those are just old cases with one more dose. In 6 that grew an oxide or a nitride, it grew no metal, but nothing else either. For 7 precursors, its temperatures of decomposition were a mean 219 K from the published ones (42% of the absolute temperature; +162 K with its sign), or 120 K (23%; +40 K) if their carbon can become graphite, against 85 K for guessing their median. Many of the published ones are only upper bounds, and one is disputed. On the old cases, which are no test of the changes, it grew the metal in 19 of the 24 that did (RPBE in 4, and rev-vdW-DF2 in 2 if every adsorbate crowds every other), and wrongly in 3 of the 11 that didn't. It was off by 78 K (16%; +58 K) in 18 lowest reported temperatures of growth, against 47 K for guessing, and by 267 K (50%; +255 K) in 8 of decomposition, or 126 K (24%; +37 K) with graphite, against 86 K. Temperatures outside 50 to 650 °C count as those ends, and without graphite 9 of the 15 precursors didn't decompose below 650 °C. Most of the processes that grew the metal burn the ligands of Ru, Rh or Ir, and none confirms the model's growth from a chloride, or of a silicide or an aluminide.", "Against the tabulated enthalpies of 26 whole reactions of 12 precursors (halides, carbonyls and RuO₄), for each molecule of precursor, the mean absolute error was 1.57 eV (47% of the mean size) in rev-vdW-DF2, 1.59 (47%) in r²SCAN+rVV10, 1.94 (57%) in optB88-vdW and 1.76 (52%) in RPBE. Every one was too far uphill in every method, so the methods' spread doesn't show this error. VASP repeated three of them in all but RPBE, and was a further 0.05 to 0.36 eV uphill (2% to 13% of the error). In rev-vdW-DF2, 93 differences between them of over 0.3 eV (5.1 on average) were 15% off, and 95% had the right sign. So rev-vdW-DF2 missed our pass mark (0.5 eV and 15%). For 3 that burn two precursors' ligands, the mean absolute error was 5.53 eV (8.9% of the mean size) in rev-vdW-DF2, 4.46 (7.1%) in r²SCAN+rVV10, 5.67 (9.1%) in optB88-vdW and 4.88 (7.8%) in RPBE. So rev-vdW-DF2 missed our pass mark (the same).", "Against 15 barriers of small molecules on Ru, Rh, Ir and NiAl, derived from measurements (three are those of functionals that match molecular beams, one of them RPBE), the mean absolute error was 0.41 eV (46% of the mean size) in rev-vdW-DF2, 0.50 (55%) in r²SCAN+rVV10, 0.35 (39%) in optB88-vdW and 0.16 (18%) in RPBE. On average rev-vdW-DF2 put the 7 from the gas 0.56 eV (77%) too low, the 5 splittings on the surface 0.29 eV (31%) too low and the 3 recombinations 0.28 eV (22%) too high. In rev-vdW-DF2, 29 differences between them of over 0.2 eV (0.87 on average) were 58% off, and 86% had the right sign. So rev-vdW-DF2 missed our pass mark (0.2 eV and 25%, with differences under 50% off and 85% right in sign). RPBE met it. Trends between faces are barely tested. No measured case had a halogen, a precursor or a large ligand, or was on Mo or a silicide.", "Against 9 binding energies of H, O and small molecules on Ru, Rh and Ir, derived from measurements, the mean absolute error was 0.33 eV (29% of the mean size) in rev-vdW-DF2, 0.49 (43%) in r²SCAN+rVV10, 0.33 (29%) in optB88-vdW and 0.29 (25%) in RPBE. In rev-vdW-DF2, all of them were too strong. RPBE's error is mostly that of NH₃ and two alkanes, which it binds too weakly or not at all. In rev-vdW-DF2, 7 differences between them of over 0.2 eV (0.61 on average) were 25% off, and 100% had the right sign. So rev-vdW-DF2 missed our pass mark (0.2 eV and 25%, with differences under 50% off and 85% right in sign). Trends between faces are barely tested. No measured case had a halogen, a precursor or a large ligand, or was on Mo or a compound."], "this_network": {"fragments": 49, "steps": {"with a saddle": 44, "with no saddle on their lowest proposed path": 9, "with an estimated top": 10, "dropped, since a fragment of theirs falls apart by itself": 13}, "layers": 7}, "how_steps_are_given": "Each functional's list is the reaction energy and the barrier (electronic, in eV), and log10 of the rate constant per second at 200, 300 and 400 °C. All are for the bare face, and count from reactants that lie apart, so crowding changes them. A rate is the constant times each reactant's coverage, and a landing's is for one site at its dose's pressure. The bonds and the prefactor are rev-vdW-DF2's, and the prefactor goes with the electronic barrier at 300 °C. The lists of fastest steps rank only scissions, chosen transfers and desorption, and not additions or most other reverse steps, which may be faster.", "cycle": {"simulation": "rev-vdW-DF2's at 575 °C", "outcome": "self-limited growth, with solid SiO2 favoured", "its last cycle's balance for each Mo atom, to two figures, without traces but with side reactions, which an endless supply of gas can make huge": "1.6 MoO2Br2(g) + 1.6 Si2H6(g) → Mo(s) + 0.086 MoOBr2(g) + 0.45 MoO2Br(g) + 1.2 SiBr2(g) + 2.1 SiO(g) + 5 H2(g)", "doubt": "For its gases to leave at 575 °C, the model's crowding has to weaken their binding: SiO's by at least 1.5 eV, SiBr2's by at least 3.6 eV and MoO2Br's by at least 3.5 eV. On a real face they may stay, or react in another way.", "route": "One closed route along that cycle's net flows, for one unit of Mo. Others run beside it, so its net reaction needn't be the balance.", "net": {"reaction": "MoO2Br2(g) + 3/2 Si2H6(g) → Mo(s) + SiBr2(g) + 2 SiO(g) + 9/2 H2(g)", "electronic energy, and free energy at 200, 300 and 400 °C with each gas at 1 bar, in eV": {"rev-vdW-DF2": [2.86, -0.34, -0.95, -1.56], "r²SCAN+rVV10": [3.84, 0.64, 0.03, -0.58], "optB88-vdW": [2.96, -0.24, -0.85, -1.46], "RPBE": [3.28, 0.07, -0.54, -1.15]}, "agreement": "The functionals disagree on the sign at 300 °C, where they differ by up to 0.98 eV, or 165% of its mean size.", "by_other_methods": {"about": "Enthalpy at 298 K, partly from measurement. The gases and the solid's free atoms are in each method, in Gaussians, with rev-vdW-DF2's vibrations. The atoms condense by their elements' measured enthalpies of sublimation (CRC Handbook, 2000), and a compound forms from its elements in rev-vdW-DF2. It has no spin–orbit coupling, whose lowering of a heavy atom would put deposition further downhill. No rate or simulation uses it. Against the tabulated enthalpies of 12 reductions of gaseous halides and oxides by H₂, the mean absolute error was 0.46 eV (20% of the mean size) in ωB97M-V, 0.55 (23%) in ωB97M(2) and 0.35 (15%) in CCSD(T). So ωB97M-V missed our pass mark (0.5 eV and 15%). On the 26 reactions by which the slabs' methods were checked, the mean absolute error was 0.72 eV (21% of the mean size) in ωB97M-V, 0.85 (25%) in ωB97M(2) and 0.32 (9.4%) in CCSD(T). On the 3 that burn ligands, the mean absolute error was 1.68 eV (2.7% of the mean size) in ωB97M-V, 1.68 (2.7%) in ωB97M(2) and 0.32 (2.1%) in CCSD(T) (on the 1 that gave a value). No scored case had Rh or Ir.", "enthalpy_at_25_°C_eV": {"CCSD(T)": 1.76, "ωB97M-V": 1.05, "ωB97M(2)": 2.1}}}, "doses": [{"dose": "MoO2Br2", "sum": "MoO2Br2(g) + Si* → Mo(s) + SiBr2(g) + 2 O*", "steps": [{"step": "MoO2Br2(g) → MoO2Br2*", "rev-vdW-DF2": [-6.47, 0.0, 3.7, 3.6, 3.6], "r²SCAN+rVV10": [-7.16, 0.0, 3.7, 3.6, 3.6], "optB88-vdW": [-6.38, 0.0, 3.7, 3.6, 3.6], "RPBE": [-4.41, 0.0, 3.7, 3.6, 3.6]}, {"step": "MoO2Br2* → MoO2Br* + Br*, with no saddle by assumption", "note": "Many starts of MoO2Br2* fell apart as they relaxed on the learned potential PET-MAD, so the simulation lets it split and rejoin with no saddle, beside any path that has one. DFT didn't test that.", "reaction_energy_eV": {"rev-vdW-DF2": -0.6, "r²SCAN+rVV10": -0.59, "optB88-vdW": -0.62, "RPBE": -0.68}}, {"step": "MoO2Br* → MoO2* + Br*", "rev-vdW-DF2": [-0.84, 0.08, 11.6, 11.8, 11.9], "r²SCAN+rVV10": [-0.95, 0.01, 12.3, 12.4, 12.4], "optB88-vdW": [-0.84, 0.11, 11.3, 11.5, 11.7], "RPBE": [-1.03, 0.1, 11.5, 11.6, 11.8], "bonds_at_the_saddle": "Mo–Br 3.00 Å", "log10_prefactor": 12.5}, {"step": "MoO2* → MoO* + O*", "rev-vdW-DF2": [0.12, 0.96, 3.1, 4.9, 6.2], "r²SCAN+rVV10": [0.07, 0.96, 3.2, 4.9, 6.2], "optB88-vdW": [0.12, 0.91, 3.6, 5.3, 6.5], "RPBE": [0.03, 0.9, 3.7, 5.4, 6.6], "bonds_at_the_saddle": "Mo–O 2.34 Å", "log10_prefactor": 13.3}, {"step": "MoO* → Mo(s) + O*, as at a kink, with no saddle by assumption", "reaction_energy_eV": {"rev-vdW-DF2": -0.34, "r²SCAN+rVV10": -0.37, "optB88-vdW": -0.3, "RPBE": -0.28}}, {"step": "2 Br* + Si* → SiBr2(g)", "note": "No minimum was found for SiBr2*, whose pieces stand for it.", "rev-vdW-DF2": [6.7, 6.7, -53.1, -40.9, -32.3], "r²SCAN+rVV10": [7.51, 7.51, -61.8, -48.0, -38.3], "optB88-vdW": [6.59, 6.59, -52.0, -39.9, -31.5], "RPBE": [5.78, 5.78, -43.3, -32.8, -25.4], "log10_prefactor": 18.1}]}, {"dose": "Si2H6", "sum": "3/2 Si2H6(g) + 2 O* → 2 SiO(g) + 9/2 H2(g) + Si*", "steps": [{"step": "Si2H6(g) → Si2H6*", "times": "3/2", "rev-vdW-DF2": [-2.76, 0.0, 5.0, 5.0, 4.9], "r²SCAN+rVV10": [-3.17, 0.0, 5.0, 5.0, 4.9], "optB88-vdW": [-2.53, 0.0, 5.0, 5.0, 4.9], "RPBE": [-1.87, 0.0, 5.0, 5.0, 4.9]}, {"step": "Si2H6* → SiHSiH* + 4 H*, with no saddle by assumption", "times": "3/2", "note": "Many starts of Si2H6* fell apart as they relaxed on the learned potential PET-MAD, so the simulation lets it split and rejoin with no saddle, beside any path that has one. DFT didn't test that.", "reaction_energy_eV": {"rev-vdW-DF2": -3.93, "r²SCAN+rVV10": -4.36, "optB88-vdW": -3.76, "RPBE": -3.82}}, {"step": "SiHSiH* → 2 SiH*", "times": "3/2", "rev-vdW-DF2": [-0.26, 0.44, 8.2, 9.1, 9.7], "r²SCAN+rVV10": [-0.28, 0.53, 7.2, 8.2, 9.0], "optB88-vdW": [-0.25, 0.37, 8.9, 9.6, 10.1], "RPBE": [-0.16, 0.47, 7.8, 8.7, 9.4], "bonds_at_the_saddle": "Si–Si 4.04 Å", "log10_prefactor": 12.9}, {"step": "SiH* → Si* + H*", "times": "3", "rev-vdW-DF2": [-0.68, 0.03, 12.9, 12.9, 12.9], "r²SCAN+rVV10": [-0.74, 0.04, 12.7, 12.8, 12.8], "optB88-vdW": [-0.7, 0.03, 12.8, 12.9, 12.9], "RPBE": [-0.71, 0.03, 12.9, 12.9, 13.0], "bonds_at_the_saddle": "Si–H 1.81 Å", "log10_prefactor": 13.2}, {"step": "Si* + O* → SiO*", "times": "2", "rev-vdW-DF2": [0.45, 0.86, 3.9, 5.5, 6.6], "r²SCAN+rVV10": [0.49, 1.01, 2.3, 4.2, 5.5], "optB88-vdW": [0.43, 0.85, 4.0, 5.6, 6.7], "RPBE": [0.41, 0.81, 4.4, 5.9, 7.0], "bonds_at_the_saddle": "O–Si 2.39 Å", "log10_prefactor": 13.1}, {"step": "SiO* → SiO(g)", "times": "2", "rev-vdW-DF2": [4.48, 4.48, -30.4, -22.2, -16.5], "r²SCAN+rVV10": [5.09, 5.09, -36.9, -27.6, -21.1], "optB88-vdW": [4.32, 4.32, -28.7, -20.8, -15.3], "RPBE": [3.88, 3.88, -24.0, -16.9, -12.0], "log10_prefactor": 17.2}, {"step": "2 H* → H2*", "times": "9/2", "rev-vdW-DF2": [1.09, 1.13, 1.6, 3.8, 5.3], "r²SCAN+rVV10": [1.22, 1.23, 0.1, 2.6, 4.3], "optB88-vdW": [1.1, 1.15, 1.4, 3.6, 5.1], "RPBE": [1.1, 1.13, 1.5, 3.7, 5.2], "bonds_at_the_saddle": "H–H 1.11 Å", "log10_prefactor": 13.7}, {"step": "H2* → H2(g)", "times": "9/2", "rev-vdW-DF2": [0.44, 0.44, 10.3, 11.0, 11.5], "r²SCAN+rVV10": [0.57, 0.57, 8.9, 9.9, 10.5], "optB88-vdW": [0.41, 0.41, 10.6, 11.3, 11.8], "RPBE": [0.27, 0.27, 12.1, 12.5, 12.8], "log10_prefactor": 14.9}]}]}, "competing_reactions": {"fastest_steps_of_each_reactant_and_ligand": {"MoO2Br2*": [{"step": "MoO2Br2* → MoO2Br* + Br*, with no saddle by assumption", "values": "as above"}, {"step": "MoO2Br2* → MoO2Br* + Br*", "note": "Its top isn't a converged saddle, but is held where a learned potential's was.", "rev-vdW-DF2": [-0.6, 0.14, 11.1, 11.3, 11.5], "r²SCAN+rVV10": [-0.59, 0.14, 11.1, 11.3, 11.5], "optB88-vdW": [-0.62, 0.13, 11.1, 11.4, 11.6], "RPBE": [-0.68, 0.18, 10.7, 11.0, 11.2], "log10_prefactor": 12.5}, {"step": "MoO2Br2* → MoOBr2* + O*", "note": "In DFT further bonds parted beyond its top.", "rev-vdW-DF2": [-0.25, 0.21, 10.7, 11.1, 11.4], "r²SCAN+rVV10": [-0.3, 0.19, 11.0, 11.3, 11.6], "optB88-vdW": [-0.26, 0.22, 10.6, 11.0, 11.3], "RPBE": [-0.27, 0.22, 10.6, 11.0, 11.3], "bonds_at_the_saddle": "Mo–O 2.43 Å", "log10_prefactor": 13.0}, {"step": "MoO2Br2* → MoO2Br2(g)", "rev-vdW-DF2": [6.47, 6.47, -50.0, -38.1, -29.8], "r²SCAN+rVV10": [7.16, 7.16, -57.3, -44.2, -35.0], "optB88-vdW": [6.38, 6.38, -49.1, -37.4, -29.2], "RPBE": [4.41, 4.41, -28.1, -20.1, -14.4], "log10_prefactor": 18.7}], "Si2H6*": [{"step": "Si2H6* → SiHSiH* + 4 H*, with no saddle by assumption", "values": "as above"}, {"step": "Si2H6* → Si2H6(g)", "rev-vdW-DF2": [2.76, 2.76, -13.0, -7.8, -4.2], "r²SCAN+rVV10": [3.17, 3.17, -17.4, -11.4, -7.3], "optB88-vdW": [2.53, 2.53, -10.5, -5.7, -2.4], "RPBE": [1.87, 1.87, -3.5, 0.1, 2.5], "log10_prefactor": 16.5}]}, "the_precursor_alone": {"about": "One dose and purge of the precursor on the clean face at 400 °C, in rev-vdW-DF2's simulation.", "gases_given_off_less_taken_up_per_nm2": {"MoO2Br2(g)": -11, "MoOBr3(g)": 6.1, "MoBr4(g)": 0.78}, "left_on_each_nm2": {"O*": 15}, "doubt": "For its gases to leave at 400 °C, the model's crowding has to weaken their binding: MoOBr3's by at least 4.1 eV and MoBr4's by at least 4.0 eV. On a real face they may stay, or react in another way.", "one_of_its_routes": "MoO2Br2(g) → 1/3 Mo(s) + 2/3 MoOBr3(g) + 4/3 O*", "steps": [{"step": "MoO2Br2(g) → MoO2Br2*", "values": "as above"}, {"step": "MoO2Br2* → MoOBr2* + O*", "times": "2/3", "values": "as above"}, {"step": "MoO2Br2* → MoO2Br* + Br*, with no saddle by assumption", "times": "1/3", "values": "as above"}, {"step": "MoO2Br* → MoO2* + Br*", "times": "1/3", "values": "as above"}, {"step": "MoOBr2* + Br* → MoOBr3*", "times": "2/3", "note": "Its lowest proposed path had no saddle. Any further barrier is the height of a pose on that path over the lowest one.", "rev-vdW-DF2": [0.57, 0.57, 6.9, 8.1, 8.9], "r²SCAN+rVV10": [0.61, 0.61, 6.4, 7.7, 8.6], "optB88-vdW": [0.6, 0.6, 6.6, 7.8, 8.7], "RPBE": [0.71, 0.71, 5.4, 6.8, 7.8], "log10_prefactor": 13.1}, {"step": "MoOBr3* → MoOBr3(g)", "times": "2/3", "rev-vdW-DF2": [6.83, 6.83, -52.8, -40.3, -31.5], "r²SCAN+rVV10": [7.38, 7.38, -58.7, -45.2, -35.7], "optB88-vdW": [6.71, 6.71, -51.6, -39.3, -30.7], "RPBE": [4.7, 4.7, -30.2, -21.6, -15.6], "log10_prefactor": 19.7}, {"step": "MoO2* → MoO* + O*", "times": "1/3", "values": "as above"}, {"step": "MoO* → Mo(s) + O*, as at a kink, with no saddle by assumption", "times": "1/3", "values": "as above"}]}, "by_thermodynamics": {"about": "Each reactant's most favourable overall reaction by itself or with the film, whatever its rate, among the calculated solids and this network's gases, by rev-vdW-DF2's free energy at 300 °C.", "MoO2Br2": {"reaction": "Mo(s) + MoO2Br2(g) → MoBr2(s) + MoO2(s)", "electronic energy, and free energy at 200, 300 and 400 °C with each gas at 1 bar, in eV": {"rev-vdW-DF2": [-2.51, -1.32, -1.08, -0.85], "r²SCAN+rVV10": [-2.97, -1.77, -1.53, -1.3], "optB88-vdW": [-2.78, -1.59, -1.35, -1.12], "RPBE": [-0.66, 0.54, 0.78, 1.01]}, "agreement": "The functionals disagree on the sign at 300 °C, where they differ by up to 2.31 eV, or 195% of its mean size."}, "Si2H6": {"reaction": "6 Mo(s) + Si2H6(g) → 2 Mo3Si(s) + 3 H2(g)", "electronic energy, and free energy at 200, 300 and 400 °C with each gas at 1 bar, in eV": {"rev-vdW-DF2": [-2.99, -3.95, -4.12, -4.3], "r²SCAN+rVV10": [-3.22, -4.17, -4.35, -4.53], "optB88-vdW": [-2.51, -3.47, -3.64, -3.82], "RPBE": [-2.61, -3.56, -3.74, -3.92]}, "agreement": "The functionals agree on the sign at 300 °C, where they differ by up to 0.71 eV, or 18% of its mean size."}}, "decomposition_in_the_gas": {"method": "Single points in Gaussian bases in our DFT code, on PBE0-D3(BJ) structures, for the single steps that a search with the learned potential OrbMol-v2 found likeliest. Saddles have transition-state theory's rates, and bonds that break without one a ceiling, from rejoining at every collision. The rates are for 10 Pa of the vapour in 100 Pa of N2, and are forward ones alone, so less is lost where the products rejoin. Surfaces, chains and routes of several steps aren't counted, and can be far faster. Against 5 measured rates of silanes' and aluminium alkyls' eliminations at high pressure, the rates were off by a mean factor of 18.1 in ωB97M-V, 19.8 in PBE0-D3(BJ) and 86.0 in r²SCAN-D4. As free-energy barriers, in ωB97M-V, 8 differences between them of over 0.2 eV (0.68 on average) were 29% off, and 100% had the right sign. So ωB97M-V missed our pass mark (tenfold, with differences under 50% off and 85% right in sign). No transition metal's rate was checked, nor the slowing at low pressure. These rates aren't in the simulation.", "MoO2Br2": {"fastest_at_400_°C": "MoO2Br2 → MoO2Br + Br", "log10 of a ceiling on the calculated channels' forward rate per second at 200, 300 and 400 °C": {"ωB97M-V": [-20.3, -14.4, -10.3], "PBE0-D3(BJ)": [-22.4, -16.1, -11.7], "r²SCAN-D4": [-24.1, -17.5, -12.9], "ωB97M(2)": [-22.9, -16.5, -12.0], "CCSD(T)": [-22.0, -15.8, -11.5]}}, "Si2H6": {"fastest_at_400_°C": "Si2H6 → SiH4 + SiH2", "doubts": ["Some of these results are doubtful; see the notes after them."], "log10 of the calculated channels' forward rate per second at 200, 300 and 400 °C": {"ωB97M-V": [-7.6, -3.8, -1.2], "PBE0-D3(BJ)": [-9.8, -5.4, -2.5], "r²SCAN-D4": [-9.9, -5.5, -2.6], "ωB97M(2)": [-8.0, -4.1, -1.5], "CCSD(T)": [-8.0, -4.1, -1.5]}, "notes_on_the_results": {"doubts": ["This molecule is one of the check's. At 327 °C and high pressure, ωB97M-V's rate for single molecules is 25 times too fast."]}}}}, "simulated_growth": {"about": "Simulated every 25 °C. Growth is the metal's atoms a nm² in the last cycle, and counts from 0.15. It's unlimited, as in chemical vapour deposition, if it's over 30 or if a dose of the precursor by itself still deposits over a quarter as much after 200 to 1,900 s of it, on the shared steps, which lack any traps or routes that this cycle's add. That deposit may then still be changing, by tenfold or more. What one reactant deposits otherwise is named at about that share, and etching is a net loss of the metal. Such rates assume an endless supply of gas. Self-limited growth needn't be saturated, since the cycle may clear the residues that stop a reactant by itself. A window is where growth is self-limited, the metal's share of the deposit is within 9 at.% of the film's, the precursor doesn't go on depositing with its residues, and no foreign solid is named. One is named only if it's favoured at the end of every dose (in unlimited growth, of the precursor's), among the elements and the incomplete set of compounds, nearly all binary, that were calculated. The face also has to hold over one atom a nm² of each of its foreign elements, even if only in whole ligands, so a solid may be favoured within a window too. Of several, the one that gains most for each of its atoms is named, though another may be more stable. All four functionals put every checked deposition from a halide, a carbonyl or RuO4 too far uphill, by about half of its enthalpy's mean size, so a lack of growth, or etching, may be false even where they agree.", "doubt": "In the model all sites are alike, and each fragment and top has the best place that was found, so on this face every site can act as the step's edge, and the terraces have no paths of their own. MoO3 or SiO leaves as fast as its vapour pressure in the model allows at 550 to 650 °C in rev-vdW-DF2; 550 to 650 °C in optB88-vdW; 425 to 525 °C in RPBE. That rate is an upper bound, and the pressure can be several powers of ten off, so any etching, onset or end of growth there is unsure. In rev-vdW-DF2 at 100 °C the cycles leave over 1.5 units of adsorbed oxide on each nm². It's crowded by its footprint, a rough rule on which the growth can depend strongly. Near or below the simulated amounts of O*, DFT's layers rebuild the face or react, so their saturation is unsure, and a real face may go on reacting.", "rev-vdW-DF2": {"outcomes": {"50 to 550 °C": "no growth of Mo, with solid SiO2 favoured", "575 to 650 °C": "self-limited growth, with solid SiO2 favoured"}, "°C": [100, 150, 200, 250, 300, 350, 400], "Mo in a cycle": [0, 0, 0, 0, 0, 0, 0], "Mo from the precursor alone": [0, 0, 0.011, 0.018, 0, 0, 0], "at_400_°C_where_the_cycles_give_no_growth": {"left_on_each_nm2": {"Si*": 16, "O*": 16}, "most_limiting_step": "The face is still slowly filling with O, of which the doses remove less than they bring."}}, "r²SCAN+rVV10": {"outcomes": {"50 to 650 °C": "no growth of Mo, with solid SiO2 favoured"}, "°C": [100, 150, 200, 250, 300, 350, 400], "Mo in a cycle": [0, 0.0085, 0, 0, 0, 0, 0], "Mo from the precursor alone": [0, 0, 0.01, 0.029, 0.0095, 0, 0], "at_400_°C_where_the_cycles_give_no_growth": {"left_on_each_nm2": {"O*": 17, "Si*": 16}}}, "optB88-vdW": {"outcomes": {"50 to 575 °C": "no growth of Mo, with solid SiO2 favoured", "600 to 650 °C": "self-limited growth, with solid SiO2 favoured"}, "°C": [100, 150, 200, 250, 300, 350, 400], "Mo in a cycle": [0, 0, 0, 0, 0, 0, 0], "Mo from the precursor alone": [0, 0, 0.011, 0.023, 0, 0, 0], "at_400_°C_where_the_cycles_give_no_growth": {"left_on_each_nm2": {"O*": 18, "Si*": 16}}}, "RPBE": {"outcomes": {"50 to 425 °C": "no growth of Mo, with solid SiO2 favoured", "450 to 500 °C": "self-limited growth, with solid SiO2 favoured", "525 to 600 °C": "self-limited growth", "625 to 650 °C": "etching"}, "°C": [100, 150, 200, 250, 300, 350, 400], "Mo in a cycle": [0, 0, 0, 0, 0, 0, 0.018], "Mo from the precursor alone": [-0.0067, 0, 0, 0, 0, 0, -0.025], "at_400_°C_where_the_cycles_give_no_growth": {"left_on_each_nm2": {"Si*": 16, "MoO3*": 3.4, "O*": 2.8}, "most_limiting_step": "SiO* → SiO(g), in the dose and purge of Si2H6. Its barrier on the bare face is 3.88 eV. Made ten times faster both ways, it raises the growth a few cycles later from 0.018 to 0.21, the most of 11 tried that pile up no residue. Over the last 20 of 200 more cycles the mean growth is 0.21 with that haste, and 0.018 without. The gas's vapour pressure may be what limits it."}}, "rev-vdW-DF2, if every adsorbate crowds every other": {"50 °C": "no growth of Mo, with solid MoBr2 favoured", "75 to 100 °C": "no growth of Mo, with solid MoO2 favoured", "125 to 275 °C": "no growth of Mo, with solid SiO2 favoured", "300 to 625 °C": "no growth of Mo, with solid MoO2 favoured", "650 °C": "etching, with solid MoO2 favoured"}, "rev-vdW-DF2, if a metal atom can join or leave the film with one halogen, as at a kink": {"50 to 550 °C": "no growth of Mo, with solid SiO2 favoured", "575 to 650 °C": "self-limited growth, with solid SiO2 favoured"}}, "one_simulated_cycle": {"about": "Cycle 16 of rev-vdW-DF2's simulation at 575 °C, on each nm². Only the largest amounts are given.", "doses": [{"dose": "MoO2Br2", "gases_given_off_less_taken_up": {"MoO2Br2(g)": -0.35, "SiBr2(g)": 0.28, "SiO(g)": 0.15, "MoO2Br(g)": 0.1, "MoOBr2(g)": 0.02}, "left_after_its_purge": {"O*": 16, "Si*": 16, "SiO*": 0.24}}, {"dose": "Si2H6", "gases_given_off_less_taken_up": {"H2(g)": 1.1, "Si2H6(g)": -0.38, "SiO(g)": 0.32}, "left_after_its_purge": {"Si*": 16, "O*": 16}}]}, "simulated_window_up_to_400_°C": {"rev-vdW-DF2": "none", "r²SCAN+rVV10": "none", "optB88-vdW": "none", "RPBE": "none", "agreement": "No functional has one.", "rev-vdW-DF2, if every adsorbate crowds every other": "none", "rev-vdW-DF2, if a metal atom can join or leave the film with one halogen, as at a kink": "none"}}